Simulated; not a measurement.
{"formula": "CeAl2Ge2", "space_group": "P-3m1", "property": "optical response and colour of a metal", "method": {"name": "r²SCAN", "program": "dft", "known_error": "In our tests on 21 metals, its reflectance near 633 nm missed the measured one by 4 percentage points in the median, but by 19 to 28 in copper, TiN and AuAl₂, and in an earlier test by 38 in VN."}, "notes": ["The spectrum is that of independent particles, without local fields or spin–orbit coupling. The free electrons' damping isn't calculated, but taken as 0.1 eV. The transitions between bands are smeared by 0.1 eV, and their lifetimes, which would smooth peaks and dips, are left out.", "A reflectance is a flat surface's at normal incidence, and the colour is that of its mirror reflection in daylight. They and ε are means over polarisations. The film is free-standing and has that mean ε, and the sunlight is AM1.5G. The sphere is far smaller than the wavelength, and a value for a range is a mean over photon energy.", "The lowest plasmon is taken as the first energy at which ε₁ rises through zero with an ε₂ under 2, or under 5 if that zero is sharp. The strongest peak of energy loss can lie far higher. Over 8 eV ε₁ often grazes zero, so the plasmon can be many eV wide, and another zero could have counted. Its energy hasn't been tested against measurement.", "The remaining notes are on the crystal's structure and ground state.", "r²SCAN leaves the 4f electron of trivalent Ce at the Fermi level, which can make an insulator a metal. A partly filled 4f shell has several states in r²SCAN, and a calculation can end in one that is up to 0.1 eV per atom above the lowest.", "r²SCAN can give a metal moments that are too large, or that the real one lacks, and can choose the wrong order."], "caution": "Some of these results are doubtful; see the notes after them.", "values": {"unscreened_plasma_energy_of_free_electrons_eV": 3.85, "polarisation_of_plasmon_and_onset": "across c", "lowest_plasmon_eV": 14.68, "interband_onset_eV": null, "reflectance_percent": {"450 nm": 47, "550 nm": 45, "633 nm": 44, "650 nm": 43}, "permittivity_at_633_nm": {"ε1": 10, "ε2": 15}, "interband_ε2": {"0.5 eV": 31, "0.75 eV": 25, "1 eV": 16, "1.25 eV": 12, "1.5 eV": 11, "2 eV": 15, "3 eV": 17, "5 eV": 13}, "colour_CIELAB": {"L*": 73, "a*": 0, "b*": -2, "C*": 2}, "sunlight_absorbed_by_an_opaque_piece_percent": 51, "daylight_through_a_10_nm_film_percent": 26, "width_of_hyperbolic_range_eV": null, "absorption_of_a_small_sphere_in_water_um2_per_um3": {"400 to 700 nm": 11, "700 to 1350 nm": 7.3}, "mean_interband_ε2_from_800_to_2500_nm": 18}, "structure": {"cell": {"a": 4.268, "c": 6.977}, "sites": [["Ce", "1a", 0, 0, 0], ["Al", "2d", "1/3", "2/3", 0.3632], ["Ge", "2d", "1/3", "2/3", 0.7312]], "relaxed_in": "r²SCAN", "starting_structure": "a calculated one from the Materials Project"}, "ground_state": {"method": "r²SCAN", "program": "dft", "energy_above_hull_meV_per_atom": 0, "magnetic_order": "antiferromagnetic", "kind_of_order_is_decided_in_this_method": false}, "notes_on_the_results": {"notes": ["The free electrons' plasma energy is 3.85 eV (4.6 across c and 1.8 along c). The plasmon is given for light polarised across c, where the crystal conducts best. That polarisation's ε₁ first rises through zero at 1.34 eV, but with an ε₂ of 11 that is too damped to count as a plasmon. The lowest zero that is sharp, or has little loss, is the plasmon at 14.68 eV.", "Up to 8 eV, the mean ε₂ of the transitions between bands has a local peak of 18 at 3.8 eV. For light polarised across c, the ε₂ of the transitions between bands is already over 1 at 0.3 eV, the lowest energy that is looked at, so no onset is given. A clear window, in which it stays under 1 just above the plasmon, is looked for only where the plasmon lies under 5 eV.", "Between 0.5 and 5 eV, a small sphere of it in water absorbs with its most prominent peak at 1.34 eV, where its cross-section for each volume is 9.5 μm² per μm³ and ε is −0.43 + 11i for the polarisation that absorbs most. By 5 eV that cross-section has risen further, to 42. The sphere's plasmon needs ε₁ near −3.5 and a small ε₂.", "From 0.3 eV, the lowest energy that is looked at, to 1.35 eV, ε₁ is negative for one polarisation and positive for another, and that is the widest of several such stretches. But to count as hyperbolic it has to be larger in size than ε₂ in both, and no such range is 0.05 eV wide. Within that stretch it comes nearest at 0.40 eV, where ε is −97 + 58i across c and 28 + 29i along c.", "These are the figures of the magnetic order that is given, and can change much with that order. The plasma energy and colour can be far off if the moments are false. Correlation, which makes the electrons of a narrow f band heavier, is left out, so the real plasma energies are probably lower. Its magnetic order, with its orbitals, has less symmetry than the structure, and so adds to any difference between polarisations. Domains, or warmth, would average that part out. r²SCAN misplaces the f levels of Ce, so the transitions from or to them are unreliable.", "The order of its spins splits polarisations that the structure makes alike, so its contrast between polarisations and any hyperbolic range may owe something to that order, and aren't given as values.", "The remaining notes are on the crystal's structure and ground state.", "The magnetic order is undecided, since the states that were compared may fill their orbitals differently.", "In its magnetic order, a distortion strains the crystal by up to 0.4%, which is averaged out in the structure that is given."]}, "run_times": {"this_property": ["r²SCAN single point with independent-particle optics (10 atoms, 400 k-points, 87 empty bands, spin-polarised): 40 min on 16 vCPUs (AMD EPYC)."]}}